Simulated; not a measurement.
{"formula": "Li2RhIn", "space_group": "F-43m", "property": "plasma frequency and Fermi velocity", "method": {"name": "r²SCAN", "program": "The DFT code and BoltzTraP2 26.3.1", "known_error": "In our tests on 28 metals, its plasma frequencies missed the measured ones by 13% in the median and were mostly too high, most of all in the magnets Fe and FeSn, at 1.7 and 2.6 times the measured."}, "notes": ["BoltzTraP2 interpolated the bands from 120 irreducible k-points. The sums over the Fermi surface are at 300 K, without spin–orbit coupling. The plasma frequency is Drude's, unscreened. All electrons are taken to have one mean free path λ, which isn't calculated. Correlations that make electrons heavier are left out."], "structure": {"cell": {"a": 6.263}, "sites": [["Li", "4a", 0, 0, 0], ["Li", "4c", 0.25, 0.25, 0.25], ["Rh", "4b", 0.5, 0.5, 0.5], ["In", "4d", 0.75, 0.75, 0.75]], "relaxed_in": "r²SCAN", "starting_structure": "a calculated one from the Materials Project"}, "values": {"plasma_frequency_eV": 6.25, "rms_fermi_velocity_1e5_m_per_s": 8.3, "resistivity_times_mean_free_path_1e-16_ohm_m2": 10.6}, "ground_state": {"method": "r²SCAN", "program": "dft", "energy_above_hull_meV_per_atom": 0, "magnetic_order": "none"}, "run_times": {"this_property": ["r²SCAN single point with band energies, 3 runs (4 atoms, 9×9×9 k-mesh): from 6 s (bands at 56 k-points) to 12 s (bands at 320 k-points) on 4 vCPUs (AMD EPYC), summing to 24 s.", "BoltzTraP2, band interpolation and Boltzmann transport, 2 runs (4 atoms, 3 bands): 7 s (120 irreducible k-points) and 8 s (56 irreducible k-points) on 4 vCPUs (AMD EPYC).", "Together these used 2.6 vCPU-minutes."]}}